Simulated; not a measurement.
{"material": "amorphous Zr₆₁Sr₃₉ oxide", "nominal_atomic_percent": {"O": 61.69, "Sr": 14.94, "Zr": 23.37}, "how_its_cells_were_made": "The learned potential PET-MAD-S 1.6 cooled 6 melts of about 100 atoms (starting temperature 4000 to 4400 K) at 89 to 97 K/ps, with its pressure corrected to DFT's, to 45% of their starting temperature, and then to 300 K in a few ps. VASP, in r²SCAN+rVV10 without spin, then relaxed each glass's atoms and volume at 0 K. Springs kept the hot anions from pairing. So fast a quench leaves more disorder than a real glass has, and the composition may really crystallise or unmix.", "cell": "Number 4 of 6. One cell's values scatter about the glass's.", "atoms_in_the_cell": {"O": 63, "Sr": 15, "Zr": 24}, "structure": {"method": "A learned potential's quench, last relaxed in r²SCAN+rVV10 by our DFT code.", "cubic_cell_side_angstrom": 11.439, "positions_angstrom": {"O": [[9.87, 1.97, 4.33], [4.95, 5.23, 10.87], [8.95, 6.41, 1.03], [0.51, 0.83, 5.74], [3.79, 6.65, 5.39], [6.27, 5.52, 5.23], [7.34, 11.25, 2.95], [4.51, 9.11, 3.47], [7.51, 8.89, 8.91], [6.42, 4.96, 1.99], [0.54, 3.56, 6.63], [7.6, 1.98, 6.11], [3.13, 5.12, 7.34], [0.72, 6.33, 7.9], [1.35, 10.62, 7.97], [10.34, 8.89, 7.13], [0.92, 10.14, 10.88], [2.86, 9.01, 5.9], [5.8, 6.19, 8.47], [9.55, 7.96, 4.18], [7.03, 9.82, 0.17], [7.29, 8.35, 2.32], [9.46, 7.06, 9.85], [3.68, 11.26, 9.33], [0.16, 0.43, 1.65], [3.66, 2.95, 1.03], [9.57, 9.61, 10.4], [8.58, 4.91, 7.4], [6.91, 7.2, 10.84], [7.97, 7.42, 6.84], [1.16, 7.11, 5.26], [3.62, 0.53, 6.5], [5.5, 3.68, 7.04], [5.82, 2.09, 3.66], [8.49, 11.36, 8.02], [8.1, 4.73, 10.17], [8.12, 3.81, 4.23], [10.44, 5.27, 3.66], [9.76, 9.37, 1.54], [5.04, 11.35, 1.31], [8.34, 2.13, 2.12], [11.2, 1.07, 10.33], [1.4, 9.13, 3.22], [4.7, 2.67, 9.44], [6.33, 0.55, 10.23], [7.67, 9.83, 5.29], [2.54, 0.97, 11.32], [3.03, 3.12, 5.45], [5.36, 9.82, 7.41], [11.02, 4.15, 9.67], [1.77, 2.16, 8.52], [2.97, 8.21, 8.49], [4.03, 4.53, 3.57], [4.24, 8.43, 0.63], [10.23, 3.88, 0.85], [2.17, 0.51, 3.56], [8.76, 0.47, 11.37], [0.4, 6.62, 0.04], [10.28, 10.81, 4.01], [6.15, 2.43, 0.62], [0.4, 2.89, 2.92], [2.17, 6.49, 2.66], [2.57, 4.68, 9.84]], "Sr": [[2.88, 6.26, 0.38], [0.47, 9.76, 5.55], [0.14, 8.42, 9.28], [9.24, 2.61, 10.43], [5.79, 8.1, 5.7], [7.91, 6.21, 3.41], [10.05, 1.83, 6.77], [1.17, 2.76, 0.58], [1.45, 4.64, 4.19], [5.14, 8.49, 9.72], [11.26, 7.38, 2.45], [5.73, 1.14, 7.75], [10.31, 6.49, 6.08], [2.38, 10.56, 1.47], [4.37, 0.17, 4.2]], "Zr": [[10.65, 10.94, 0.19], [7.33, 4.07, 6.14], [7.86, 10.72, 9.81], [10.27, 5.56, 11.02], [5.1, 3.45, 2.32], [0.24, 0.92, 3.61], [3.4, 10.15, 7.56], [8.78, 9.62, 3.5], [2.03, 1.84, 6.52], [7.81, 1.61, 4.06], [2.4, 7.06, 6.92], [6.79, 5.36, 0.09], [9.89, 3.55, 2.88], [8.48, 9.42, 7.07], [4.47, 1.48, 11.03], [4.37, 4.69, 5.55], [1.12, 4.36, 8.42], [4.44, 4.59, 8.98], [7.1, 0.73, 1.1], [1.59, 0.32, 9.61], [2.75, 7.93, 3.9], [7.78, 6.54, 8.67], [5.58, 9.33, 1.71], [8.52, 8.28, 0.23]]}}, "density": {"method": "The volume that VASP's r²SCAN+rVV10 gave after the learned potential's quench.", "known_error": "It was 4% from the measured density (root mean square) in 45 oxide glasses and dense films.", "g_per_cm3": 5.01}, "thermal_conductivity": {"method": "Calculated by the harmonic theory of Allen and Feldman, in r²SCAN+rVV10 without spin, by our plane-wave PAW DFT code. That relaxed the cell's atoms again at its volume, to 0.003 eV/Å, and found its force constants by perturbation theory, at 500 eV and Γ. They were interpolated to 4×4×4 wavevectors, with the long-ranged forces of the Born charges. A mode's diffusivity sums its couplings to the others by the heat flux, and we gave that sum's delta function a Gaussian's standard deviation of 0.95 meV, which is four spacings of the lower half of the modes. The modes have Bose–Einstein statistics, and the structure is frozen at every temperature. Anharmonicity, the long free paths of sound waves, any electrons' heat and a film's interfaces are left out.", "known_error": "It usually reads low, and it failed its check on films. For about 55 bulk oxide glasses at room temperature, it gave a median 0.8 of the measured value, and 0.65 to 1.1 for eight in ten. About a quarter of those were measured as diffusivities, which we multiplied by our own heat capacities. For 19 oxide and nitride films the median was 0.8 too, but that range was 0.5 to 1.6, and it predicted the changes between one laboratory's films no better than assuming none. In–Zn and In–Ga–Zn oxides read 0.45 to 0.75, and no oxide of Hf or Zr could be checked. Other temperatures are nearly unchecked, and the cold values can be much lower still, as Si₃N₄'s was at 100 K.", "at_300_k_w_per_m_k": 0.779, "along_x_y_and_z_at_300_k_w_per_m_k": [0.783, 0.78, 0.775], "by_temperature_w_per_m_k": {"100 K": 0.434, "150 K": 0.576, "200 K": 0.671, "250 K": 0.735, "300 K": 0.779, "400 K": 0.832, "500 K": 0.86, "600 K": 0.877}}, "dielectric_response": {"method": "Perturbation theory in r²SCAN+rVV10 by our DFT code, on a shifted 2×2×2 mesh, with the ions' part from the harmonic modes at Γ. One soft mode can dominate that part in a cell.", "known_error": "These weren't themselves checked against measurements. In 356 oxide cells both constants were a median 2% above those of a method in VASP, whose static constant erred by about 25% against measured oxides. That one was 1.6 to 1.8 times too high for five of nine films with much La or Zr, and only 0.4 to 0.6 of the four highest measured constants, those of Nb₂O₅, SrTa₂O₆, LaLuO₃ and a bismuth borate.", "electronic_dielectric_constant": 3.93, "static_dielectric_constant": 17.7, "mean_born_charges_e": {"O": -2.41, "Sr": 2.58, "Zr": 4.72}}, "run_times": ["r²SCAN+rVV10 relaxation, perturbation theory with a field and Allen–Feldman sums in our DFT code (102 atoms): 679 s on 16 vCPUs (AMD EPYC)."]}